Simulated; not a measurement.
{"material": "amorphous Hf₀.₉Sc₀.₁O₁.₆₇N₀.₁₉ on GaN", "family": "amorphous insulators on GaN and silicon carbide", "design": {"channel": "GaN", "host": "Hf", "guest": "Sc", "share": 0.1, "nitrogen": 0.1}, "what": "one periodic stack of amorphous Hf₀.₉Sc₀.₁O₁.₆₇N₀.₁₉ and GaN(0001), with two interfaces", "formula": "Ga120Hf34Sc4H18N128O71", "method": "Quenched from the melt with the learned potential PET-MAD, and partly relaxed in r²SCAN with the channel's inner planes held. The barriers use this stack's line-up, HSE06 edges for the channel, and dielectric-dependent PBE0 edges for the vibrating glass. The channel is two mirrored halves, whose backs are capped with hydrogen and face each other across a gap.", "check_against_measurements": {"summary": "Barriers for holes were compared with 18 photoemission values from three groups, mostly of simple oxides on GaN. A change of insulator within one group's values was 0.63 eV off, against 1.03 eV for predicting no change, but among the metal oxides alone it was hardly better than predicting no change. Barriers for electrons failed the same check (1.6 eV off, no better than no change), and oxynitrides, the interface's own dipole and the other properties are unchecked.", "properties": {"barrier for holes": {"bar": "missed, with an error in a change of 0.63 eV, where 0.5 was allowed and predicting no change gives 1.03", "least_change_taken_as_resolved": "0.65 eV"}}, "failed": {"barrier for electrons": "an error in a change of 1.63 eV, against a bar of 0.50 and 1.60 for predicting no change"}}, "known_limit": "Against 12 measured cases on GaN and SiC, ten of this method's conduction edges were within about 0.8 eV, as often high as low. MgO's was about 3 eV too low, and that of an oxide of Al and Ti 1.5 eV too high. So a change in the barrier for electrons between insulators was no better than predicting none.", "caveats": ["By our own rule, a cell is partly crystallised if its cations' strongest Bragg peak is over half a perfect crystal's. Glassy ones have 0.15 to 0.4 of it, and some lie between.", "The hybrid's gaps of these glasses can miss those of real films by about 2 eV either way. Silica's is 9.9 eV against a measured 8.9 (Afanas'ev and Stesmans, 2000), and MgO's barriers on GaN are 2.3 eV for holes and 0.1 for electrons, against a measured 1.2 and 2.8 (Supardan and colleagues, 2019)."], "against_photoemission": "This very pair wasn't compared. In the check's HfO₂ on GaN, the barrier for holes is 0.31 eV above the median of 2 series of measurements (whose values span 1.3 eV). Nitrogen moves the valence edge, and this design may miss by another amount.", "quench_ps": 13.8, "partly_crystallised": false, "strongest_bragg_peak_of_the_cations": 0.298, "barriers_ev": {"electrons": 1.961, "holes": 0.131}, "r2scan_gap_at_one_k_point_ev": 2.074, "largest_force_left_ev_angstrom": 0.128, "structure_from_learned_potential": {"lattice_angstrom": [[9.567, 5.524, 0.0], [-9.567, 5.524, 0.0], [0.0, 0.0, 45.256]], "sites_fractional": [["Ga", 0.0015, 0.5001, 0.6196], ["Ga", 0.1721, 0.8372, 0.6197], ["Ga", 0.0018, 0.9993, 0.6201], ["Ga", 0.1723, 0.3342, 0.6185], ["Ga", 0.3335, 0.6677, 0.6191], ["Ga", 0.3383, 0.1666, 0.6209], ["Ga", 0.5064, 0.5032, 0.6196], ["Ga", 0.67, 0.8321, 0.6195], ["Ga", 0.5017, 0.9969, 0.6186], ["Ga", 0.6671, 0.3296, 0.6192], ["Ga", 0.8354, 0.664, 0.6188], ["Ga", 0.8357, 0.1672, 0.6191], ["N", 0.1675, 0.6677, 0.6052], ["N", 0.3379, 0.0022, 0.6053], ["N", 0.1709, 0.1667, 0.6059], ["N", 0.3373, 0.5014, 0.6057], ["N", 0.5027, 0.8301, 0.6055], ["N", 0.5014, 0.3343, 0.6062], ["N", 0.6711, 0.6683, 0.6051], ["N", 0.8353, 0.0001, 0.6059], ["N", 0.6688, 0.1641, 0.6051], ["N", 0.8345, 0.498, 0.6049], ["N", 0.0023, 0.8326, 0.6063], ["N", 0.0035, 0.3326, 0.6059], ["Ga", 0.1666, 0.6669, 0.5624], ["Ga", 0.3338, 0.0005, 0.5624], ["Ga", 0.1675, 0.1665, 0.5627], ["Ga", 0.3341, 0.5004, 0.5624], ["Ga", 0.5004, 0.8327, 0.5623], ["Ga", 0.4999, 0.3332, 0.5628], ["Ga", 0.6672, 0.6669, 0.5622], ["Ga", 0.8337, 1.0, 0.5626], ["Ga", 0.667, 0.1664, 0.5622], ["Ga", 0.8335, 0.4997, 0.5623], ["Ga", 0.0004, 0.8332, 0.5628], ["Ga", 0.0004, 0.3334, 0.5625], ["N", 0.0, 0.5, 0.5484], ["N", 0.1667, 0.8333, 0.5484], ["N", 0.0, 0.0, 0.5484], ["N", 0.1667, 0.3333, 0.5484], ["N", 0.3333, 0.6667, 0.5484], ["N", 0.3333, 0.1667, 0.5484], ["N", 0.5, 0.5, 0.5484], ["N", 0.6667, 0.8333, 0.5484], ["N", 0.5, 0.0, 0.5484], ["N", 0.6667, 0.3333, 0.5484], ["N", 0.8333, 0.6667, 0.5484], ["N", 0.8333, 0.1667, 0.5484], ["Ga", 0.0, 0.5, 0.5052], ["Ga", 0.1667, 0.8333, 0.5052], ["Ga", 0.0, 0.0, 0.5052], ["Ga", 0.1667, 0.3333, 0.5052], ["Ga", 0.3333, 0.6667, 0.5052], ["Ga", 0.3333, 0.1667, 0.5052], ["Ga", 0.5, 0.5, 0.5052], ["Ga", 0.6667, 0.8333, 0.5052], ["Ga", 0.5, 0.0, 0.5052], ["Ga", 0.6667, 0.3333, 0.5052], ["Ga", 0.8333, 0.6667, 0.5052], ["Ga", 0.8333, 0.1667, 0.5052], ["N", 0.1667, 0.6667, 0.491], ["N", 0.3333, 1.0, 0.491], ["N", 0.1667, 0.1667, 0.491], ["N", 0.3333, 0.5, 0.491], ["N", 0.5, 0.8333, 0.491], ["N", 0.5, 0.3333, 0.491], ["N", 0.6667, 0.6667, 0.491], ["N", 0.8333, 1.0, 0.491], ["N", 0.6667, 0.1667, 0.491], ["N", 0.8333, 0.5, 0.491], ["N", 0.0, 0.8333, 0.491], ["N", 1.0, 0.3333, 0.491], ["Ga", 0.1667, 0.6667, 0.4478], ["Ga", 0.3333, 1.0, 0.4478], ["Ga", 0.1667, 0.1667, 0.4478], ["Ga", 0.3333, 0.5, 0.4478], ["Ga", 0.5, 0.8333, 0.4478], ["Ga", 0.5, 0.3333, 0.4478], ["Ga", 0.6667, 0.6667, 0.4478], ["Ga", 0.8333, 1.0, 0.4478], ["Ga", 0.6667, 0.1667, 0.4478], ["Ga", 0.8333, 0.5, 0.4478], ["Ga", 0.0, 0.8333, 0.4478], ["Ga", 1.0, 0.3333, 0.4478], ["N", 0.0, 0.5, 0.4337], ["N", 0.1667, 0.8333, 0.4337], ["N", 0.0, 0.0, 0.4337], ["N", 0.1667, 0.3333, 0.4337], ["N", 0.3333, 0.6667, 0.4337], ["N", 0.3333, 0.1667, 0.4337], ["N", 0.5, 0.5, 0.4337], ["N", 0.6667, 0.8333, 0.4337], ["N", 0.5, 0.0, 0.4337], ["N", 0.6667, 0.3333, 0.4337], ["N", 0.8333, 0.6667, 0.4337], ["N", 0.8333, 0.1667, 0.4337], ["Ga", 0.0, 0.5, 0.3904], ["Ga", 0.1667, 0.8333, 0.3904], ["Ga", 0.0, 0.0, 0.3904], ["Ga", 0.1667, 0.3333, 0.3904], ["Ga", 0.3333, 0.6667, 0.3904], ["Ga", 0.3333, 0.1667, 0.3904], ["Ga", 0.5, 0.5, 0.3904], ["Ga", 0.6667, 0.8333, 0.3904], ["Ga", 0.5, 0.0, 0.3904], ["Ga", 0.6667, 0.3333, 0.3904], ["Ga", 0.8333, 0.6667, 0.3904], ["Ga", 0.8333, 0.1667, 0.3904], ["N", 0.1667, 0.6667, 0.3763], ["N", 0.3333, 1.0, 0.3763], ["N", 0.1667, 0.1667, 0.3763], ["N", 0.3333, 0.5, 0.3763], ["N", 0.5, 0.8333, 0.3763], ["N", 0.5, 0.3333, 0.3763], ["N", 0.6667, 0.6667, 0.3763], ["N", 0.8333, 1.0, 0.3763], ["N", 0.6667, 0.1667, 0.3763], ["N", 0.8333, 0.5, 0.3763], ["N", 0.0, 0.8333, 0.3763], ["N", 1.0, 0.3333, 0.3763], ["H", 0.3333, 1.0, 0.3537], ["H", 0.1667, 0.1667, 0.3537], ["H", 0.3333, 0.5, 0.3537], ["H", 0.5, 0.8333, 0.3537], ["H", 0.6667, 0.6667, 0.3537], ["H", 0.6667, 0.1667, 0.3537], ["H", 0.8333, 0.5, 0.3537], ["H", 0.0, 0.8333, 0.3537], ["H", 1.0, 0.3333, 0.3537], ["Ga", 0.9921, 0.4977, 0.9994], ["Ga", 0.1628, 0.8286, 0.9977], ["Ga", 0.0026, 0.9978, 0.9973], ["Ga", 0.1573, 0.3292, 0.0007], ["Ga", 0.3263, 0.663, 0.0001], ["Ga", 0.3274, 0.1604, 0.0027], ["Ga", 0.4926, 0.4946, 0.9987], ["Ga", 0.6565, 0.8231, 0.9986], ["Ga", 0.4981, 0.9949, 0.001], ["Ga", 0.6659, 0.3334, 0.0063], ["Ga", 0.8283, 0.6657, 0.0009], ["Ga", 0.8302, 0.1642, 0.0078], ["N", 0.16, 0.6626, 0.0134], ["N", 0.3289, 0.9919, 0.0146], ["N", 0.1616, 0.1639, 0.0145], ["N", 0.3254, 0.4956, 0.0138], ["N", 0.4954, 0.8275, 0.014], ["N", 0.4942, 0.3304, 0.015], ["N", 0.6601, 0.6609, 0.0144], ["N", 0.8297, 0.9942, 0.0122], ["N", 0.6633, 0.1625, 0.0168], ["N", 0.8327, 0.5032, 0.0157], ["N", 0.9981, 0.8312, 0.0134], ["N", 0.9928, 0.3349, 0.0158], ["Ga", 0.1661, 0.6669, 0.0568], ["Ga", 0.3322, 0.9979, 0.0575], ["Ga", 0.1655, 0.1661, 0.0575], ["Ga", 0.3328, 0.4998, 0.057], ["Ga", 0.4996, 0.8322, 0.0573], ["Ga", 0.4981, 0.3337, 0.0581], ["Ga", 0.6656, 0.6654, 0.0573], ["Ga", 0.8332, 0.9968, 0.0573], ["Ga", 0.6651, 0.1655, 0.0595], ["Ga", 0.8351, 0.502, 0.0583], ["Ga", 0.0007, 0.8333, 0.0568], ["Ga", 0.0008, 0.3356, 0.0587], ["N", 0.0, 0.5, 0.0715], ["N", 0.1667, 0.8333, 0.0715], ["N", 0.0, 0.0, 0.0715], ["N", 0.1667, 0.3333, 0.0715], ["N", 0.3333, 0.6667, 0.0715], ["N", 0.3333, 0.1667, 0.0715], ["N", 0.5, 0.5, 0.0715], ["N", 0.6667, 0.8333, 0.0715], ["N", 0.5, 0.0, 0.0715], ["N", 0.6667, 0.3333, 0.0715], ["N", 0.8333, 0.6667, 0.0715], ["N", 0.8333, 0.1667, 0.0715], ["Ga", 0.0, 0.5, 0.1148], ["Ga", 0.1667, 0.8333, 0.1148], ["Ga", 0.0, 0.0, 0.1148], ["Ga", 0.1667, 0.3333, 0.1148], ["Ga", 0.3333, 0.6667, 0.1148], ["Ga", 0.3333, 0.1667, 0.1148], ["Ga", 0.5, 0.5, 0.1148], ["Ga", 0.6667, 0.8333, 0.1148], ["Ga", 0.5, 0.0, 0.1148], ["Ga", 0.6667, 0.3333, 0.1148], ["Ga", 0.8333, 0.6667, 0.1148], ["Ga", 0.8333, 0.1667, 0.1148], ["N", 0.1667, 0.6667, 0.1289], ["N", 0.3333, 1.0, 0.1289], ["N", 0.1667, 0.1667, 0.1289], ["N", 0.3333, 0.5, 0.1289], ["N", 0.5, 0.8333, 0.1289], ["N", 0.5, 0.3333, 0.1289], ["N", 0.6667, 0.6667, 0.1289], ["N", 0.8333, 1.0, 0.1289], ["N", 0.6667, 0.1667, 0.1289], ["N", 0.8333, 0.5, 0.1289], ["N", 0.0, 0.8333, 0.1289], ["N", 1.0, 0.3333, 0.1289], ["Ga", 0.1667, 0.6667, 0.1722], ["Ga", 0.3333, 1.0, 0.1722], ["Ga", 0.1667, 0.1667, 0.1722], ["Ga", 0.3333, 0.5, 0.1722], ["Ga", 0.5, 0.8333, 0.1722], ["Ga", 0.5, 0.3333, 0.1722], ["Ga", 0.6667, 0.6667, 0.1722], ["Ga", 0.8333, 1.0, 0.1722], ["Ga", 0.6667, 0.1667, 0.1722], ["Ga", 0.8333, 0.5, 0.1722], ["Ga", 0.0, 0.8333, 0.1722], ["Ga", 1.0, 0.3333, 0.1722], ["N", 0.0, 0.5, 0.1863], ["N", 0.1667, 0.8333, 0.1863], ["N", 0.0, 0.0, 0.1863], ["N", 0.1667, 0.3333, 0.1863], ["N", 0.3333, 0.6667, 0.1863], ["N", 0.3333, 0.1667, 0.1863], ["N", 0.5, 0.5, 0.1863], ["N", 0.6667, 0.8333, 0.1863], ["N", 0.5, 0.0, 0.1863], ["N", 0.6667, 0.3333, 0.1863], ["N", 0.8333, 0.6667, 0.1863], ["N", 0.8333, 0.1667, 0.1863], ["Ga", 0.0, 0.5, 0.2296], ["Ga", 0.1667, 0.8333, 0.2296], ["Ga", 0.0, 0.0, 0.2296], ["Ga", 0.1667, 0.3333, 0.2296], ["Ga", 0.3333, 0.6667, 0.2296], ["Ga", 0.3333, 0.1667, 0.2296], ["Ga", 0.5, 0.5, 0.2296], ["Ga", 0.6667, 0.8333, 0.2296], ["Ga", 0.5, 0.0, 0.2296], ["Ga", 0.6667, 0.3333, 0.2296], ["Ga", 0.8333, 0.6667, 0.2296], ["Ga", 0.8333, 0.1667, 0.2296], ["N", 0.1667, 0.6667, 0.2437], ["N", 0.3333, 1.0, 0.2437], ["N", 0.1667, 0.1667, 0.2437], ["N", 0.3333, 0.5, 0.2437], ["N", 0.5, 0.8333, 0.2437], ["N", 0.5, 0.3333, 0.2437], ["N", 0.6667, 0.6667, 0.2437], ["N", 0.8333, 1.0, 0.2437], ["N", 0.6667, 0.1667, 0.2437], ["N", 0.8333, 0.5, 0.2437], ["N", 0.0, 0.8333, 0.2437], ["N", 1.0, 0.3333, 0.2437], ["H", 0.3333, 1.0, 0.2662], ["H", 0.1667, 0.1667, 0.2662], ["H", 0.3333, 0.5, 0.2662], ["H", 0.5, 0.8333, 0.2662], ["H", 0.6667, 0.6667, 0.2662], ["H", 0.6667, 0.1667, 0.2662], ["H", 0.8333, 0.5, 0.2662], ["H", 0.0, 0.8333, 0.2662], ["H", 1.0, 0.3333, 0.2662], ["O", 0.1637, 0.8194, 0.9559], ["Hf", 0.1616, 0.146, 0.6842], ["Hf", 0.5175, 0.2143, 0.8764], ["Sc", 0.0399, 0.3139, 0.817], ["Hf", 0.697, 0.6891, 0.688], ["O", 0.5077, 0.9817, 0.659], ["O", 0.8472, 0.6312, 0.7884], ["O", 0.3892, 0.0188, 0.8569], ["O", 0.0161, 0.7181, 0.8426], ["O", 0.8676, 0.355, 0.7119], ["O", 0.1852, 0.3397, 0.6612], ["Hf", 0.5153, 0.3848, 0.739], ["O", 0.2, 0.0352, 0.7128], ["O", 0.6838, 0.326, 0.8527], ["Hf", 0.6016, 0.7728, 0.7496], ["Hf", 0.1788, 0.9793, 0.93], ["Hf", 0.0268, 0.1633, 0.932], ["O", 0.4491, 0.1823, 0.7325], ["O", 0.5651, 0.5676, 0.7628], ["Hf", 0.6787, 0.3013, 0.8101], ["O", 0.5739, 0.0677, 0.7092], ["O", 0.6435, 0.786, 0.9584], ["O", 0.5206, 0.7773, 0.9027], ["O", 0.94, 0.5817, 0.9045], ["N", 0.5784, 0.0879, 0.8052], ["Hf", 0.8129, 0.4717, 0.6826], ["O", 0.7975, 0.7568, 0.7277], ["O", 0.3131, 0.6638, 0.9588], ["O", 0.8142, 0.6568, 0.959], ["O", 0.5195, 0.673, 0.7088], ["O", 0.0306, 0.3031, 0.768], ["Sc", 0.2372, 0.4085, 0.7535], ["O", 0.6846, 0.3274, 0.7619], ["Hf", 0.8958, 0.3745, 0.7568], ["O", 0.731, 0.9077, 0.8596], ["N", 0.2473, 0.763, 0.8032], ["O", 0.7371, 0.9479, 0.7213], ["O", 0.3926, 0.2865, 0.862], ["O", 0.5586, 0.3944, 0.8071], ["O", 0.624, 0.3334, 0.9132], ["Hf", 0.8146, 0.835, 0.9346], ["O", 0.4663, 0.4898, 0.9589], ["Sc", 0.3748, 0.0193, 0.6889], ["Hf", 0.9042, 0.7063, 0.8763], ["Hf", 0.265, 0.767, 0.7567], ["N", 0.0397, 0.199, 0.7121], ["O", 0.8889, 0.3945, 0.8043], ["O", 0.1321, 0.5197, 0.8299], ["Hf", 0.9365, 0.7026, 0.7463], ["O", 0.2887, 0.1053, 0.8074], ["N", 0.0115, 0.9846, 0.9556], ["O", 0.1797, 0.5046, 0.708], ["Hf", 0.1532, 0.6296, 0.9293], ["O", 0.381, 0.0687, 0.9111], ["O", 0.2906, 0.8237, 0.713], ["Hf", 0.4339, 0.6091, 0.9316], ["N", 0.4703, 0.8089, 0.8417], ["N", 0.6921, 0.8237, 0.7918], ["O", 0.3329, 0.1546, 0.6621], ["O", 0.0182, 0.2499, 0.893], ["Hf", 0.918, 0.0919, 0.7456], ["Sc", 0.8147, 0.0997, 0.8785], ["Hf", 0.6761, 0.0051, 0.6826], ["Hf", 0.233, 0.0713, 0.757], ["N", 0.9968, 0.4959, 0.6612], ["O", 0.0456, 0.0521, 0.7672], ["O", 0.6218, 0.0821, 0.8869], ["O", 0.2019, 0.8473, 0.6601], ["O", 0.8388, 0.1661, 0.6618], ["O", 0.3325, 0.1355, 0.9624], ["O", 0.2266, 0.5041, 0.914], ["Hf", 0.1564, 0.679, 0.6838], ["O", 0.667, 0.4951, 0.7086], ["O", 0.7302, 0.6913, 0.9024], ["O", 0.8517, 0.1454, 0.8326], ["O", 0.6857, 0.8407, 0.6616], ["O", 0.1737, 0.2811, 0.844], ["O", 0.2035, 0.1843, 0.9138], ["Hf", 0.7965, 0.4925, 0.9371], ["O", 0.9734, 0.5079, 0.9578], ["O", 0.3597, 0.9854, 0.7672], ["O", 0.0115, 0.8737, 0.9024], ["O", 0.9796, 0.6514, 0.7063], ["Hf", 0.512, 0.1711, 0.9444], ["O", 0.1122, 0.8516, 0.7591], ["Hf", 0.5853, 0.6947, 0.8673], ["O", 0.3127, 0.6541, 0.6602], ["Hf", 0.3303, 0.6282, 0.8129], ["O", 0.0136, 0.0112, 0.6601], ["O", 0.7755, 0.1481, 0.7599], ["O", 0.3553, 0.3856, 0.7154], ["Hf", 0.5677, 0.0953, 0.7526], ["O", 0.6805, 0.3348, 0.9661], ["Hf", 0.2452, 0.3393, 0.8846], ["Hf", 0.3578, 0.526, 0.6848], ["O", 0.2523, 0.4155, 0.799], ["O", 0.503, 0.8803, 0.7562], ["O", 0.8301, 0.0134, 0.9188], ["Hf", 0.0094, 0.3343, 0.6857], ["O", 0.5377, 0.0268, 0.9618], ["O", 0.0817, 0.2952, 0.9639], ["O", 0.7393, 0.6627, 0.847], ["O", 0.3304, 0.2884, 0.7671], ["Hf", 0.4436, 0.8908, 0.8814], ["Hf", 0.3655, 0.9729, 0.8142], ["Hf", 0.034, 0.6165, 0.8085], ["O", 0.8115, 0.6416, 0.66], ["Hf", 0.3463, 0.308, 0.8167], ["O", 0.6721, 0.323, 0.659], ["Hf", 0.6696, 0.6255, 0.8033], ["Hf", 0.6722, 0.9597, 0.8199], ["N", 0.0435, 0.5853, 0.761], ["O", 0.3397, 0.6253, 0.7658], ["O", 0.2543, 0.7808, 0.9013], ["O", 0.4404, 0.5162, 0.8919], ["O", 0.4789, 0.5727, 0.8295], ["O", 0.5163, 0.5386, 0.6602]]}, "structure_after_r2scan": {"lattice_angstrom": [[9.567, 5.524, 0.0], [-9.567, 5.524, 0.0], [0.0, 0.0, 45.256]], "sites_fractional": [["Ga", 0.0029, 0.5029, 0.6199], ["Ga", 0.1732, 0.8393, 0.6195], ["Ga", 0.0028, 0.0012, 0.6201], ["Ga", 0.1731, 0.3359, 0.6188], ["Ga", 0.3342, 0.6694, 0.6193], ["Ga", 0.3392, 0.1689, 0.6211], ["Ga", 0.5073, 0.5054, 0.6198], ["Ga", 0.6709, 0.8347, 0.6198], ["Ga", 0.5023, 0.9991, 0.6191], ["Ga", 0.6685, 0.3324, 0.6193], ["Ga", 0.836, 0.6665, 0.6191], ["Ga", 0.8368, 0.1696, 0.6194], ["N", 0.1691, 0.6701, 0.6051], ["N", 0.3392, 0.0048, 0.6053], ["N", 0.1719, 0.1686, 0.6059], ["N", 0.338, 0.5032, 0.6058], ["N", 0.5034, 0.8323, 0.6057], ["N", 0.5025, 0.3365, 0.6062], ["N", 0.672, 0.6708, 0.6052], ["N", 0.8364, 0.0024, 0.6059], ["N", 0.6698, 0.1662, 0.6053], ["N", 0.8355, 0.5007, 0.605], ["N", 0.0031, 0.8346, 0.6062], ["N", 0.0046, 0.3347, 0.606], ["Ga", 0.1667, 0.6671, 0.5625], ["Ga", 0.3342, 0.0009, 0.5626], ["Ga", 0.1677, 0.1668, 0.5629], ["Ga", 0.3341, 0.5006, 0.5627], ["Ga", 0.5005, 0.8331, 0.5626], ["Ga", 0.4999, 0.3335, 0.563], ["Ga", 0.6674, 0.6673, 0.5624], ["Ga", 0.8337, 0.0003, 0.5628], ["Ga", 0.667, 0.1666, 0.5625], ["Ga", 0.8337, 0.5001, 0.5625], ["Ga", 0.0004, 0.8333, 0.5629], ["Ga", 0.0005, 0.3336, 0.5627], ["N", 0.0, 0.5, 0.5484], ["N", 0.1667, 0.8333, 0.5484], ["N", 0.0, 0.0, 0.5484], ["N", 0.1667, 0.3333, 0.5484], ["N", 0.3333, 0.6667, 0.5484], ["N", 0.3333, 0.1667, 0.5484], ["N", 0.5, 0.5, 0.5484], ["N", 0.6667, 0.8333, 0.5484], ["N", 0.5, 0.0, 0.5484], ["N", 0.6667, 0.3333, 0.5484], ["N", 0.8333, 0.6667, 0.5484], ["N", 0.8333, 0.1667, 0.5484], ["Ga", 0.0, 0.5, 0.5052], ["Ga", 0.1667, 0.8333, 0.5052], ["Ga", 0.0, 0.0, 0.5052], ["Ga", 0.1667, 0.3333, 0.5052], ["Ga", 0.3333, 0.6667, 0.5052], ["Ga", 0.3333, 0.1667, 0.5052], ["Ga", 0.5, 0.5, 0.5052], ["Ga", 0.6667, 0.8333, 0.5052], ["Ga", 0.5, 0.0, 0.5052], ["Ga", 0.6667, 0.3333, 0.5052], ["Ga", 0.8333, 0.6667, 0.5052], ["Ga", 0.8333, 0.1667, 0.5052], ["N", 0.1667, 0.6667, 0.491], ["N", 0.3333, 1.0, 0.491], ["N", 0.1667, 0.1667, 0.491], ["N", 0.3333, 0.5, 0.491], ["N", 0.5, 0.8333, 0.491], ["N", 0.5, 0.3333, 0.491], ["N", 0.6667, 0.6667, 0.491], ["N", 0.8333, 1.0, 0.491], ["N", 0.6667, 0.1667, 0.491], ["N", 0.8333, 0.5, 0.491], ["N", 0.0, 0.8333, 0.491], ["N", 1.0, 0.3333, 0.491], ["Ga", 0.1667, 0.6667, 0.4478], ["Ga", 0.3333, 1.0, 0.4478], ["Ga", 0.1667, 0.1667, 0.4478], ["Ga", 0.3333, 0.5, 0.4478], ["Ga", 0.5, 0.8333, 0.4478], ["Ga", 0.5, 0.3333, 0.4478], ["Ga", 0.6667, 0.6667, 0.4478], ["Ga", 0.8333, 1.0, 0.4478], ["Ga", 0.6667, 0.1667, 0.4478], ["Ga", 0.8333, 0.5, 0.4478], ["Ga", 0.0, 0.8333, 0.4478], ["Ga", 1.0, 0.3333, 0.4478], ["N", 0.0, 0.5, 0.4337], ["N", 0.1667, 0.8333, 0.4337], ["N", 0.0, 0.0, 0.4337], ["N", 0.1667, 0.3333, 0.4337], ["N", 0.3333, 0.6667, 0.4337], ["N", 0.3333, 0.1667, 0.4337], ["N", 0.5, 0.5, 0.4337], ["N", 0.6667, 0.8333, 0.4337], ["N", 0.5, 0.0, 0.4337], ["N", 0.6667, 0.3333, 0.4337], ["N", 0.8333, 0.6667, 0.4337], ["N", 0.8333, 0.1667, 0.4337], ["Ga", 0.0, 0.5, 0.3904], ["Ga", 0.1667, 0.8333, 0.3904], ["Ga", 0.0, 0.0, 0.3904], ["Ga", 0.1667, 0.3333, 0.3904], ["Ga", 0.3333, 0.6667, 0.3904], ["Ga", 0.3333, 0.1667, 0.3904], ["Ga", 0.5, 0.5, 0.3904], ["Ga", 0.6667, 0.8333, 0.3904], ["Ga", 0.5, 0.0, 0.3904], ["Ga", 0.6667, 0.3333, 0.3904], ["Ga", 0.8333, 0.6667, 0.3904], ["Ga", 0.8333, 0.1667, 0.3904], ["N", 0.1667, 0.6667, 0.3763], ["N", 0.3333, 1.0, 0.3763], ["N", 0.1667, 0.1667, 0.3763], ["N", 0.3333, 0.5, 0.3763], ["N", 0.5, 0.8333, 0.3763], ["N", 0.5, 0.3333, 0.3763], ["N", 0.6667, 0.6667, 0.3763], ["N", 0.8333, 1.0, 0.3763], ["N", 0.6667, 0.1667, 0.3763], ["N", 0.8333, 0.5, 0.3763], ["N", 0.0, 0.8333, 0.3763], ["N", 1.0, 0.3333, 0.3763], ["H", 0.3333, 1.0, 0.3537], ["H", 0.1667, 0.1667, 0.3537], ["H", 0.3333, 0.5, 0.3537], ["H", 0.5, 0.8333, 0.3537], ["H", 0.6667, 0.6667, 0.3537], ["H", 0.6667, 0.1667, 0.3537], ["H", 0.8333, 0.5, 0.3537], ["H", 0.0, 0.8333, 0.3537], ["H", 1.0, 0.3333, 0.3537], ["Ga", 0.9926, 0.4997, 0.9988], ["Ga", 0.1639, 0.8303, 0.9973], ["Ga", 0.0041, 0.9993, 0.9967], ["Ga", 0.1574, 0.3306, 0.0004], ["Ga", 0.3271, 0.6647, 0.9994], ["Ga", 0.3286, 0.1625, 0.0022], ["Ga", 0.4938, 0.497, 0.9981], ["Ga", 0.6587, 0.8257, 0.9985], ["Ga", 0.4997, 0.9976, 0.0005], ["Ga", 0.6675, 0.336, 0.0058], ["Ga", 0.8296, 0.6677, 0.0006], ["Ga", 0.8322, 0.1665, 0.0069], ["N", 0.1611, 0.6642, 0.0132], ["N", 0.3301, 0.9939, 0.0144], ["N", 0.1629, 0.1658, 0.0143], ["N", 0.3264, 0.4973, 0.0135], ["N", 0.4964, 0.8296, 0.0137], ["N", 0.4953, 0.3324, 0.0148], ["N", 0.6611, 0.6626, 0.0143], ["N", 0.8314, 0.9963, 0.0122], ["N", 0.6654, 0.1652, 0.0164], ["N", 0.8342, 0.5054, 0.0157], ["N", 0.9996, 0.8329, 0.0134], ["N", 0.9939, 0.3373, 0.0157], ["Ga", 0.166, 0.6669, 0.0565], ["Ga", 0.3322, 0.9981, 0.0572], ["Ga", 0.1656, 0.1663, 0.0572], ["Ga", 0.3328, 0.5, 0.0567], ["Ga", 0.4995, 0.8324, 0.0569], ["Ga", 0.4982, 0.334, 0.0578], ["Ga", 0.6657, 0.6654, 0.057], ["Ga", 0.8334, 0.9973, 0.057], ["Ga", 0.6654, 0.1657, 0.0591], ["Ga", 0.8353, 0.5023, 0.0581], ["Ga", 0.0008, 0.8334, 0.0565], ["Ga", 0.0008, 0.3359, 0.0584], ["N", 0.0, 0.5, 0.0715], ["N", 0.1667, 0.8333, 0.0715], ["N", 0.0, 0.0, 0.0715], ["N", 0.1667, 0.3333, 0.0715], ["N", 0.3333, 0.6667, 0.0715], ["N", 0.3333, 0.1667, 0.0715], ["N", 0.5, 0.5, 0.0715], ["N", 0.6667, 0.8333, 0.0715], ["N", 0.5, 0.0, 0.0715], ["N", 0.6667, 0.3333, 0.0715], ["N", 0.8333, 0.6667, 0.0715], ["N", 0.8333, 0.1667, 0.0715], ["Ga", 0.0, 0.5, 0.1148], ["Ga", 0.1667, 0.8333, 0.1148], ["Ga", 0.0, 0.0, 0.1148], ["Ga", 0.1667, 0.3333, 0.1148], ["Ga", 0.3333, 0.6667, 0.1148], ["Ga", 0.3333, 0.1667, 0.1148], ["Ga", 0.5, 0.5, 0.1148], ["Ga", 0.6667, 0.8333, 0.1148], ["Ga", 0.5, 0.0, 0.1148], ["Ga", 0.6667, 0.3333, 0.1148], ["Ga", 0.8333, 0.6667, 0.1148], ["Ga", 0.8333, 0.1667, 0.1148], ["N", 0.1667, 0.6667, 0.1289], ["N", 0.3333, 1.0, 0.1289], ["N", 0.1667, 0.1667, 0.1289], ["N", 0.3333, 0.5, 0.1289], ["N", 0.5, 0.8333, 0.1289], ["N", 0.5, 0.3333, 0.1289], ["N", 0.6667, 0.6667, 0.1289], ["N", 0.8333, 1.0, 0.1289], ["N", 0.6667, 0.1667, 0.1289], ["N", 0.8333, 0.5, 0.1289], ["N", 0.0, 0.8333, 0.1289], ["N", 1.0, 0.3333, 0.1289], ["Ga", 0.1667, 0.6667, 0.1722], ["Ga", 0.3333, 1.0, 0.1722], ["Ga", 0.1667, 0.1667, 0.1722], ["Ga", 0.3333, 0.5, 0.1722], ["Ga", 0.5, 0.8333, 0.1722], ["Ga", 0.5, 0.3333, 0.1722], ["Ga", 0.6667, 0.6667, 0.1722], ["Ga", 0.8333, 1.0, 0.1722], ["Ga", 0.6667, 0.1667, 0.1722], ["Ga", 0.8333, 0.5, 0.1722], ["Ga", 0.0, 0.8333, 0.1722], ["Ga", 1.0, 0.3333, 0.1722], ["N", 0.0, 0.5, 0.1863], ["N", 0.1667, 0.8333, 0.1863], ["N", 0.0, 0.0, 0.1863], ["N", 0.1667, 0.3333, 0.1863], ["N", 0.3333, 0.6667, 0.1863], ["N", 0.3333, 0.1667, 0.1863], ["N", 0.5, 0.5, 0.1863], ["N", 0.6667, 0.8333, 0.1863], ["N", 0.5, 0.0, 0.1863], ["N", 0.6667, 0.3333, 0.1863], ["N", 0.8333, 0.6667, 0.1863], ["N", 0.8333, 0.1667, 0.1863], ["Ga", 0.0, 0.5, 0.2296], ["Ga", 0.1667, 0.8333, 0.2296], ["Ga", 0.0, 0.0, 0.2296], ["Ga", 0.1667, 0.3333, 0.2296], ["Ga", 0.3333, 0.6667, 0.2296], ["Ga", 0.3333, 0.1667, 0.2296], ["Ga", 0.5, 0.5, 0.2296], ["Ga", 0.6667, 0.8333, 0.2296], ["Ga", 0.5, 0.0, 0.2296], ["Ga", 0.6667, 0.3333, 0.2296], ["Ga", 0.8333, 0.6667, 0.2296], ["Ga", 0.8333, 0.1667, 0.2296], ["N", 0.1667, 0.6667, 0.2437], ["N", 0.3333, 1.0, 0.2437], ["N", 0.1667, 0.1667, 0.2437], ["N", 0.3333, 0.5, 0.2437], ["N", 0.5, 0.8333, 0.2437], ["N", 0.5, 0.3333, 0.2437], ["N", 0.6667, 0.6667, 0.2437], ["N", 0.8333, 1.0, 0.2437], ["N", 0.6667, 0.1667, 0.2437], ["N", 0.8333, 0.5, 0.2437], ["N", 0.0, 0.8333, 0.2437], ["N", 1.0, 0.3333, 0.2437], ["H", 0.3333, 1.0, 0.2662], ["H", 0.1667, 0.1667, 0.2662], ["H", 0.3333, 0.5, 0.2662], ["H", 0.5, 0.8333, 0.2662], ["H", 0.6667, 0.6667, 0.2662], ["H", 0.6667, 0.1667, 0.2662], ["H", 0.8333, 0.5, 0.2662], ["H", 0.0, 0.8333, 0.2662], ["H", 1.0, 0.3333, 0.2662], ["O", 0.1658, 0.8225, 0.9558], ["Hf", 0.1615, 0.1494, 0.6843], ["Hf", 0.5207, 0.2186, 0.8757], ["Sc", 0.0429, 0.3219, 0.8161], ["Hf", 0.7015, 0.6976, 0.6887], ["O", 0.5113, 0.9884, 0.6594], ["O", 0.8513, 0.6383, 0.788], ["O", 0.3925, 0.0215, 0.8569], ["O", 0.0188, 0.7271, 0.8421], ["O", 0.8719, 0.3638, 0.7119], ["O", 0.1863, 0.3424, 0.6612], ["Hf", 0.5203, 0.3905, 0.7392], ["O", 0.2021, 0.0417, 0.713], ["O", 0.6875, 0.3331, 0.8525], ["Hf", 0.5926, 0.7755, 0.7504], ["Hf", 0.1832, 0.9817, 0.9291], ["Hf", 0.0313, 0.1662, 0.9316], ["O", 0.4514, 0.1885, 0.7311], ["O", 0.5685, 0.5732, 0.7627], ["Hf", 0.6846, 0.3083, 0.81], ["O", 0.5814, 0.0796, 0.7092], ["O", 0.6485, 0.7936, 0.9584], ["O", 0.5268, 0.7827, 0.9031], ["O", 0.9448, 0.5868, 0.9042], ["N", 0.5783, 0.0953, 0.8054], ["Hf", 0.8168, 0.4796, 0.6829], ["O", 0.8067, 0.7664, 0.7272], ["O", 0.3126, 0.6652, 0.9584], ["O", 0.8181, 0.6634, 0.959], ["O", 0.5222, 0.6779, 0.7088], ["O", 0.034, 0.3096, 0.7672], ["Sc", 0.2419, 0.4182, 0.7525], ["O", 0.687, 0.3359, 0.7616], ["Hf", 0.8999, 0.383, 0.7567], ["O", 0.7375, 0.9131, 0.8595], ["N", 0.2555, 0.7725, 0.8032], ["O", 0.7347, 0.9505, 0.7217], ["O", 0.3953, 0.2906, 0.8615], ["O", 0.5638, 0.4003, 0.8067], ["O", 0.627, 0.3378, 0.9126], ["Hf", 0.8167, 0.8395, 0.9341], ["O", 0.4702, 0.4957, 0.9583], ["Sc", 0.3827, 0.0329, 0.6902], ["Hf", 0.9071, 0.7121, 0.8758], ["Hf", 0.2708, 0.7783, 0.7566], ["N", 0.0361, 0.1998, 0.7115], ["O", 0.895, 0.4034, 0.804], ["O", 0.1376, 0.5281, 0.8293], ["Hf", 0.9411, 0.7105, 0.7461], ["O", 0.2873, 0.1146, 0.8076], ["N", 0.0144, 0.9869, 0.9551], ["O", 0.1847, 0.5078, 0.7087], ["Hf", 0.1516, 0.6327, 0.9284], ["O", 0.3864, 0.073, 0.911], ["O", 0.296, 0.8345, 0.7128], ["Hf", 0.4344, 0.614, 0.931], ["N", 0.477, 0.8073, 0.8428], ["N", 0.6855, 0.825, 0.7923], ["O", 0.3348, 0.1605, 0.6621], ["O", 0.0243, 0.2532, 0.8925], ["Hf", 0.9168, 0.0961, 0.7457], ["Sc", 0.8206, 0.1051, 0.878], ["Hf", 0.6796, 0.0119, 0.683], ["Hf", 0.2323, 0.0786, 0.7571], ["N", 0.0014, 0.5031, 0.6613], ["O", 0.0447, 0.0565, 0.7671], ["O", 0.6262, 0.0857, 0.8856], ["O", 0.2036, 0.8507, 0.6595], ["O", 0.8417, 0.1721, 0.6617], ["O", 0.3339, 0.1409, 0.962], ["O", 0.2273, 0.5097, 0.9131], ["Hf", 0.1617, 0.6881, 0.6839], ["O", 0.6715, 0.5034, 0.7089], ["O", 0.7354, 0.6908, 0.9028], ["O", 0.8555, 0.1517, 0.8321], ["O", 0.6872, 0.8465, 0.6615], ["O", 0.1794, 0.293, 0.8433], ["O", 0.206, 0.1847, 0.913], ["Hf", 0.7967, 0.4998, 0.9361], ["O", 0.9721, 0.5112, 0.9575], ["O", 0.3617, 0.9968, 0.7672], ["O", 0.0171, 0.8791, 0.9015], ["O", 0.9852, 0.6591, 0.7062], ["Hf", 0.5144, 0.1791, 0.9441], ["O", 0.1157, 0.8591, 0.7594], ["Hf", 0.5862, 0.6983, 0.8664], ["O", 0.3143, 0.6572, 0.6601], ["Hf", 0.3363, 0.6358, 0.8126], ["O", 0.0155, 0.0137, 0.66], ["O", 0.7776, 0.1566, 0.7601], ["O", 0.3584, 0.3896, 0.7152], ["Hf", 0.5702, 0.1048, 0.7526], ["O", 0.6812, 0.3448, 0.9658], ["Hf", 0.248, 0.3423, 0.8839], ["Hf", 0.3616, 0.5305, 0.685], ["O", 0.2552, 0.4247, 0.7978], ["O", 0.5038, 0.8918, 0.7557], ["O", 0.8355, 0.0186, 0.9184], ["Hf", 0.0131, 0.3412, 0.686], ["O", 0.5417, 0.0358, 0.9616], ["O", 0.0801, 0.296, 0.9638], ["O", 0.7422, 0.6699, 0.8466], ["O", 0.335, 0.2963, 0.7669], ["Hf", 0.4482, 0.8952, 0.8817], ["Hf", 0.364, 0.984, 0.8139], ["Hf", 0.0408, 0.6257, 0.8083], ["O", 0.8139, 0.6486, 0.66], ["Hf", 0.3522, 0.3208, 0.8161], ["O", 0.6771, 0.3316, 0.6589], ["Hf", 0.6737, 0.6297, 0.8029], ["Hf", 0.6737, 0.9644, 0.8203], ["N", 0.0507, 0.5933, 0.7608], ["O", 0.3526, 0.6378, 0.765], ["O", 0.2566, 0.7873, 0.9015], ["O", 0.4417, 0.5218, 0.8914], ["O", 0.4805, 0.5715, 0.8289], ["O", 0.5174, 0.5422, 0.66]]}, "definitions": "The barrier for holes is the channel's valence edge less the insulator's, and that for electrons is the insulator's conduction edge less the channel's. By our own rule, the glass's valence edge passes over one filled level for every 20 anions, which in oxides usually puts it 0.2 to 0.7 eV under the highest, and with nitrogen can put it further. Its conduction edge passes over up to as many empty levels that are spread over fewer than ten atoms.", "run_times": ["r²SCAN and HSE06 on the channel's crystal (4 atoms): 11 s on 16 vCPUs (Intel Xeon).", "melt, quench and vibrations of the glass with PET-MAD, 6 runs (103 atoms): 1,043 to 2,090 s each on 4 vCPUs (AMD EPYC, Intel Xeon).", "r²SCAN relaxation of the glass in the DFT code, 6 runs (103 atoms): 337 to 747 s each on 16 vCPUs (AMD EPYC, Intel Xeon).", "levels of the glass in the DFT code, once with HSE06 and twice with dielectric-dependent PBE0, 6 runs (103 atoms): 491 to 1,050 s each on 16 vCPUs (AMD EPYC, Intel Xeon).", "melt and quench of the insulator on the channel with PET-MAD, 10 runs (285 atoms): 901 to 3,392 s each on 16 vCPUs (AMD EPYC, Intel Xeon).", "r²SCAN relaxation of the stack in the DFT code, 10 runs (375 atoms): 395 to 2,029 s each on 16 vCPUs (AMD EPYC, Intel Xeon)."]}